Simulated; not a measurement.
{"formula": "CsK4AuBi2", "space_group": "P6_3/mmc", "property": "orbital make-up of the electronic states", "method": {"name": "r²SCAN+rVV10, with Löwdin's projections of the states", "program": "our DFT code", "known_error": "In our tests on 61 crystals, our DFT code and VASP agreed within 0.05 eV on a centre and 1 point on a share nine times in ten, but another choice of orbitals often changes a share by 10 to 60% of itself, and typically moves a centre by 0.1 eV, or by 0.3 for an early metal's d and 0.7 for a metal's p."}, "notes": ["Our DFT code projects the states on free atoms' orbitals, made orthogonal by Löwdin's method, and our own script averages over energy, so counts and shares are approximate.", "A shell's centre is the mean energy of the middle 80% of its filled states, over all its element's atoms, and its marks are the means around their 10% and 90% points. Its count includes its share of the bonds, so a formally empty shell has one too.", "The shares of the highest filled and the lowest empty state are means over any states that are degenerate with them. Those within 0.3 eV can differ, since a flatter band nearby can outweigh that state.", "The empty d shell of Cs isn't projected on, so the other atoms' shares take in part of that weight.", "These states are calculated without spin–orbit coupling, which would split Au 5d, Bi 6p and Cs 5p, and could mix or swap the make-up of the band edges.", "The remaining notes are on the crystal's structure and ground state.", "The ground state's two gaps alone don't show whether spin–orbit coupling has inverted the bands.", "Without spin–orbit coupling, the gap in r²SCAN+rVV10 of a compound of Pb, Bi or Po can be far wider than the real one, as it is in PbTe and Bi₂Te₃.", "With spin–orbit coupling a gap in r²SCAN+rVV10 is usually too narrow, unless the bands are inverted, so it needn't be nearer the real one than the gap without."], "caution": "Some of these results are doubtful; see the notes after them.", "structure": {"cell": {"a": 6.1, "c": 20.822}, "sites": [["Cs", "2c", "1/3", "2/3", 0.25], ["K", "4e", 0, 0, 0.1471], ["K", "4f", "1/3", "2/3", 0.0502], ["Au", "2d", "1/3", "2/3", 0.75], ["Bi", "4f", "1/3", "2/3", 0.6182]], "relaxed_in": "r²SCAN+rVV10", "starting_structure": "a calculated one, made by putting other elements into a structure from the Materials Project or the Crystallography Open Database and relaxing it with the learned potential PET-OMat"}, "values": {"filled_shells": {"Cs 5p": {"electrons_per_atom": 6.0, "centre_eV": -9.78, "lower_mark_eV": -10.0, "upper_mark_eV": -9.5}, "K 3p": {"electrons_per_atom": 6.0, "centre_eV": -14.97, "lower_mark_eV": -15.1, "upper_mark_eV": -14.9}, "Au 5d": {"electrons_per_atom": 9.8, "centre_eV": -3.65, "lower_mark_eV": -4.0, "upper_mark_eV": -3.3}, "Bi 6s": {"electrons_per_atom": 1.8, "centre_eV": -9.63, "lower_mark_eV": -10.0, "upper_mark_eV": -8.4}, "Bi 6p": {"electrons_per_atom": 4.5, "centre_eV": -0.75, "lower_mark_eV": -2.8, "upper_mark_eV": -0.1}}, "shares_within_0.3_eV_of_the_valence_band_top_percent": {"Bi 6p": 85, "Au 5d": 6, "the rest": 9}, "shares_within_0.3_eV_of_the_conduction_band_bottom_percent": {"Bi 6s": 17, "Bi 6p": 13, "Au 5d": 4, "the rest": 66}, "shares_of_the_highest_filled_state_percent": {"Bi 6p": 89, "Au 5d": 6, "the rest": 5}, "shares_of_the_lowest_empty_state_percent": {"Bi 6s": 20, "Bi 6p": 5, "Au 5d": 4, "the rest": 71}}, "ground_state": {"method": "r²SCAN+rVV10", "program": "our DFT code", "energy_above_hull_meV_per_atom": 23, "magnetic_order": "none"}, "notes_on_the_results": {"notes": ["Energies are from the valence-band top, and states are counted down to −12 eV, or −17 for Cs 5p, K 3p, Bi 6s and Bi 6p. A shell may have gaps between its marks, so its centre is a mean and needn't be a level. Weight in a distant band can pull a mark far out, and the centre too.", "The highest energy at which Cs 5p holds most of the states is −9.59 eV, with no empty range between that and the next filled states. The highest energy at which K 3p holds most of the states is −14.84 eV, and the next band begins 4.75 eV above that.", "The rest of the states lies in shells that aren't named, such as most elements' outer s, or in no orbital, as between the atoms. At the conduction-band bottom it is so large that the named shells are a poor description. Most metals' empty p shells aren't projected on, so their neighbours' counts and shares take in part of that weight."]}, "run_times": {"this_property": ["Our DFT code, r²SCAN+rVV10 single point with density of states (16 atoms, 108 k-points, 363-point k-mesh for the density of states): 23 s on 16 vCPUs (AMD EPYC)."]}}